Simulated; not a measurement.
{"reaction": "IrCp(vtms)(CO) → IrCp(vtms) + CO", "what": "Loss of CO from carbonyl(cyclopentadienyl)(vinyltrimethylsilane)iridium as a neutral molecule, in the gas", "ligands": {"Cp": "cyclopentadienyl", "vtms": "vinyltrimethylsilane", "CO": "carbonyl"}, "about": "Each species is calculated as one uncharged molecule in vacuum, in its lowest form found, whatever its form in a real solid, liquid or vapour. Molecules are chosen to fill series, and some have never been made.", "series": ["Loss of CO from MCp(vtms)(CO) as a neutral molecule, in the gas", "Loss of CO from IrCp(CO)Z (Z neutral) as a neutral molecule, in the gas"], "method": {"program": "The DFT code, in Gaussian basis sets, with all electrons and scalar relativity (X2C).", "structures": "Shapes, conformers and spins were searched with the learned potential OrbMol-v2. The lowest few of each spin were then relaxed in PBE0-D3(BJ), which also gave the harmonic vibrations. That used x2c-TZVPPall on C and H, and the energies' basis on other atoms.", "energies": "Single points on those structures, each with a search for lower electronic states, in x2c-TZVPPall (quadruple zeta from K on) with added diffuse functions, and with no counterpoise correction. Open shells are unrestricted, and so is a singlet where that lowers it. Each species has the spin that is lowest in ωB97M-V, which is the main method. ωB97M(2) is a double hybrid. Its second-order term can fail badly for a partly filled d shell, above all in the first row.", "CCSD(T)": "On restricted Hartree–Fock orbitals, in x2c-TZVPPall, plus MP2's change on going to x2c-QZVPPall with added diffuse functions. Hf to Hg instead have cc-pwCVTZ-PP and cc-pwCVQZ-PP, with core potentials. The valence is correlated, with any shells just under it, and the rest is frozen. It isn't extrapolated to a complete basis.", "thermal_terms": "An ideal gas at 1 bar, of rigid rotors with PBE0-D3(BJ)'s unscaled harmonic vibrations. The entropy of modes under about 100 cm⁻¹ is damped by Grimme's formula. Only one conformer counts, so entropies and free energies of floppy molecules are rough. All the methods share these terms, and the spin–orbit shift.", "charges_and_bond_orders": "Intrinsic charges and spin populations come from the DFT code's own form of intrinsic atomic orbitals, and bond orders are Wiberg–Mayer indices in similar orbitals.", "spin_orbit_coupling": "Its shift is that of self-consistent two-component PBE0, in a triple-zeta basis with spin–orbit core potentials on heavy atoms. A light degenerate radical has its first-order lowering instead, and a free F, Cl or Br atom has its hydride's shift plus that lowering (an atom's from the DFT code's built-in PBE atom)."}, "check_against_measurements": "This reaction counts as unchecked, as the check had too few cases like it. On 25 measured binding enthalpies of neutral ligands (mostly CO on transition metals, and amines and ethers on group 13), ωB97M-V is off by a mean of 13 kJ/mol (12%), and misses the marks that were set beforehand.", "check_of_the_search": "Of 139 random reactions that were searched again, with 2.5 times the effort and other random starts, 0 of 263 species and 2 of 32 saddles came out over 4 kJ/mol lower. The largest fall in a barrier was 41 kJ/mol (13%). The reaction enthalpies moved by a mean of 0.1 kJ/mol (0.04%). That leaves out 1 whose repeat hadn't ended.", "products_less_reactants": {"enthalpy_at_298_K_kJ_per_mol": {"ωB97M-V": 200.3, "PBE0-D3(BJ)": 229.7, "r²SCAN-D4": 245.5, "ωB97M(2)": 210.3, "CCSD(T)": 207.4}, "agreement": "The 5 values agree on its sign. They span 45 kJ/mol, or 23% of ωB97M-V's.", "its_parts_kJ_per_mol": {"ωB97M-V electronic energy": 215.4, "spin–orbit shift": -2.3, "PBE0-D3(BJ) zero-point energy": -14.4, "heating to 298 K": 1.7}, "PBE0-D3(BJ)_entropy_at_298_K_J_per_mol_K": 145, "ωB97M-V_Gibbs_energy_at_1_bar_kJ_per_mol": {"298 K": 157, "500 K": 126, "700 K": 96}, "D3(BJ)_dispersion's_part_of_PBE0's_value_kJ_per_mol": 8.7}, "the_broken_bond_in_PBE0-D3(BJ)": {"ligand": "CO", "distances_Å": {"Ir–C": 1.818}, "bond_order": 1.21, "relaxed_force_constant_N_per_m": 457, "ligand's_intrinsic_charge_e": -0.14, "ligand's_Bader_charge_e": -0.21, "electronic_energy_to_part_the_unrelaxed_fragments_kJ_per_mol": 340, "their_relaxation_afterwards_kJ_per_mol": {"the rest": -91, "the ligand": -4}}, "ceilings_on_the_rate": {"method": "A rough ceiling, as no path was searched: the equilibrium constant, times the rate at which the two products would rejoin if every collision of hard spheres 5 Å across did so, and at most kT/h. A barrier to rejoining, a change of spin or the need to line up makes the real rate lower, perhaps by powers of ten. It's the forward rate alone, in the high-pressure limit, so a small molecule at a reactor's pressure can be far slower, and a surface far faster. The rates aren't checked against measurements, and an error of 10 kJ/mol changes one 8-fold at 300 °C. The methods share their entropies, whose error can be tenfold too, and isn't in the spread.", "200 °C": {"log10_of_the_rate_per_s": {"ωB97M-V": -4.5, "PBE0-D3(BJ)": -7.8, "r²SCAN-D4": -9.5, "ωB97M(2)": -5.6, "CCSD(T)": -5.3}, "spread_across_methods_in_powers_of_ten": 5.0, "in_ωB97M-V": {"set_by": "the products' parting", "ΔH_kJ_per_mol": 199, "log10_of_the_prefactor_of_exp(−ΔH/RT)_per_s": 17.5}}, "300 °C": {"log10_of_the_rate_per_s": {"ωB97M-V": -0.6, "PBE0-D3(BJ)": -3.3, "r²SCAN-D4": -4.8, "ωB97M(2)": -1.6, "CCSD(T)": -1.3}, "spread_across_methods_in_powers_of_ten": 4.1, "in_ωB97M-V": {"set_by": "the products' parting", "ΔH_kJ_per_mol": 199, "log10_of_the_prefactor_of_exp(−ΔH/RT)_per_s": 17.5}}, "400 °C": {"log10_of_the_rate_per_s": {"ωB97M-V": 2.1, "PBE0-D3(BJ)": -0.2, "r²SCAN-D4": -1.4, "ωB97M(2)": 1.3, "CCSD(T)": 1.5}, "spread_across_methods_in_powers_of_ten": 3.5, "in_ωB97M-V": {"set_by": "the products' parting", "ΔH_kJ_per_mol": 198, "log10_of_the_prefactor_of_exp(−ΔH/RT)_per_s": 17.4}}}, "species": [{"species": "IrCp(vtms)(CO)", "name": "carbonyl(cyclopentadienyl)(vinyltrimethylsilane)iridium", "formula": "C11H17IrOSi", "spin": "singlet", "spins_tried": ["singlet", "triplet"], "starts_relaxed": {"by the learned potential": 38, "by DFT, until clearly higher": 4}, "in_PBE0-D3(BJ)": {"bonds_to_the_centre": [{"ligand": "Cp", "count": 1, "binds": "by 5 of its 5 possible donor atoms", "distances_Å": {"Ir–C": [2.203, 2.241, 2.257, 2.275, 2.301]}, "sum_of_those_bonds'_orders": 1.16, "ligand's_intrinsic_charge_e": -0.36}, {"ligand": "vtms", "count": 1, "binds": "by 2 of its 2 possible donor atoms", "distances_Å": {"Ir–C": [2.107, 2.14]}, "sum_of_those_bonds'_orders": 1.15, "ligand's_intrinsic_charge_e": -0.26}, {"ligand": "CO", "count": 1, "distances_Å": {"Ir–C": 1.818}, "bond_order": 1.21, "relaxed_force_constant_N_per_m": 457, "ligand's_intrinsic_charge_e": -0.14}], "angles_degrees": {"C–Ir–Cp": [135], "C–Ir–vtms": [88], "Cp–Ir–vtms": [137]}, "centre's_charge_e": {"intrinsic": 0.76, "Bader": 0.58}, "dipole_moment_D": 2.67, "highest_filled_level_eV": -5.99, "orbital_gap_eV": 5.63, "zero_point_energy_kJ_per_mol": 655.0, "entropy_at_298_K_J_per_mol_K": 555, "strongest_harmonic_infrared_bands_[cm⁻¹,km/mol]": [[822, 109], [854, 72], [867, 138], [1269, 79], [2080, 972]], "atoms_Å": "Ir 0.000 0.000 0.000; C 1.126 -0.246 1.877; C 1.527 0.995 1.305; C 0.372 1.828 1.271; C -0.710 1.126 1.877; C -0.254 -0.154 2.256; H 1.767 -1.098 2.045; H 2.515 1.253 0.962; H 0.329 2.831 0.880; H -1.711 1.501 2.008; H -0.834 -0.922 2.740; C -0.165 0.922 -1.887; C -1.460 0.432 -1.503; Si -2.928 1.514 -1.115; C -2.427 3.212 -0.485; C -4.065 0.659 0.106; C -3.869 1.765 -2.722; H 0.381 0.440 -2.690; H 0.041 1.986 -1.815; H -1.776 -0.478 -2.014; H -2.056 3.204 0.540; H -3.295 3.875 -0.514; H -1.657 3.656 -1.121; H -3.560 0.439 1.047; H -4.413 -0.291 -0.306; H -4.944 1.270 0.322; H -4.176 0.809 -3.151; H -3.247 2.276 -3.461; H -4.768 2.366 -2.565; C 0.223 -1.607 -0.820; O 0.367 -2.616 -1.354"}}, {"species": "IrCp(vtms)", "name": "(cyclopentadienyl)(vinyltrimethylsilane)iridium", "formula": "C10H17IrSi", "spin": "singlet", "spins_tried": ["singlet", "triplet"], "starts_relaxed": {"by the learned potential": 54, "by DFT, until clearly higher": 4}, "in_PBE0-D3(BJ)": {"bonds_to_the_centre": [{"ligand": "Cp", "count": 1, "binds": "by 5 of its 5 possible donor atoms", "distances_Å": {"Ir–C": [2.105, 2.195, 2.21, 2.246, 2.251]}, "sum_of_those_bonds'_orders": 1.55, "ligand's_intrinsic_charge_e": -0.33}, {"ligand": "vtms", "count": 1, "binds": "by 2 of its 2 possible donor atoms", "distances_Å": {"Ir–C": [2.086, 2.109]}, "sum_of_those_bonds'_orders": 1.21, "ligand's_intrinsic_charge_e": -0.36}], "angles_degrees": {"Cp–Ir–vtms": [142]}, "centre's_charge_e": {"intrinsic": 0.69, "Bader": 0.48}, "dipole_moment_D": 1.44, "highest_filled_level_eV": -5.05, "orbital_gap_eV": 4.59, "zero_point_energy_kJ_per_mol": 627.1, "entropy_at_298_K_J_per_mol_K": 503, "strongest_harmonic_infrared_bands_[cm⁻¹,km/mol]": [[825, 73], [855, 88], [916, 137], [1264, 78], [2196, 62]], "atoms_Å": "Ir 0.000 0.000 0.000; C -0.334 -1.891 1.174; C -0.638 -0.771 1.970; C 0.548 0.050 2.032; C 1.608 -0.649 1.346; C 1.053 -1.820 0.792; H -1.019 -2.678 0.899; H -1.589 -0.549 2.425; H 0.657 0.960 2.602; H 2.630 -0.320 1.257; H 1.575 -2.544 0.188; C 0.467 1.879 -0.776; C -0.934 1.845 -0.416; Si -2.087 1.034 -1.584; C -2.663 2.035 -3.068; C -0.939 -0.351 -2.196; C -3.609 0.337 -0.746; H 1.142 2.477 -0.169; H 0.753 1.881 -1.826; H -1.263 2.392 0.462; H -1.815 2.492 -3.584; H -3.336 2.838 -2.758; H -3.199 1.409 -3.787; H 0.082 -0.632 -1.687; H -1.457 -1.297 -2.343; H -0.483 -0.040 -3.142; H -4.232 -0.208 -1.460; H -4.218 1.145 -0.332; H -3.339 -0.338 0.066"}}, {"species": "CO", "name": "carbon monoxide", "formula": "CO", "smiles": "[C-]#[O+]", "spin": "singlet"}], "run_times": ["search over shapes, conformers and spins, with the learned potential OrbMol-v2, 3 runs (2 to 31 atoms): 11 to 417 s each on 4 vCPUs (AMD EPYC, Intel Xeon).", "PBE0-D3(BJ) relaxations and vibrations, in the DFT code, 2 runs (29 to 31 atoms): 786 to 1,152 s each on 16 vCPUs (AMD EPYC).", "single points in four functionals, with PBE0's charges and bond orders, in the DFT code, 2 runs (29 to 31 atoms): 204 to 306 s each on 16 vCPUs (AMD EPYC).", "PBE0-D3(BJ) relaxations and vibrations, in the DFT code (2 atoms): 6 s on 4 vCPUs (AMD EPYC).", "single points in four functionals, with PBE0's charges and bond orders, in the DFT code (2 atoms): 9 s on 4 vCPUs (AMD EPYC).", "PBE0 single points without and with spin–orbit coupling, in the DFT code, 2 runs (29 to 31 atoms): 24 to 26 s each on 16 vCPUs (AMD EPYC).", "CCSD(T) in a triple-zeta basis, and MP2 in a quadruple-zeta one, in the DFT code, 2 runs (29 to 31 atoms): 72 to 111 s each on one H200.", "PBE0 single points without and with spin–orbit coupling, in the DFT code (2 atoms): 3 s on 4 vCPUs (AMD EPYC).", "CCSD(T) in a triple-zeta basis, and MP2 in a quadruple-zeta one, in the DFT code (2 atoms): 3 s on 4 vCPUs (AMD EPYC).", "PBE0-D3(BJ) single points of the two unrelaxed fragments, in the DFT code (29 atoms): 177 s on 8 vCPUs (AMD EPYC)."]}